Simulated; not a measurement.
{"formula": "LaTi2O5", "space_group": "Pmmn", "property": "relaxed structure and formation energy", "method": {"name": "r²SCAN", "program": "dft", "known_error": "On oxides and halides in our tests, it missed measured formation enthalpies by 0.07 eV per atom and volumes by 1% on average. Its competing phases and elements may have used any of our builds. Put on one zero, their energies agreed within 0.13 meV per atom in nine of ten, but about one magnetic run in fifty ended in another state."}, "notes": ["A learned potential took the relaxation's first steps, and DFT finished it. No distortion of lower symmetry was looked for, except any that an order of spins or orbitals brings, so the crystal may be unstable against one.", "The hull is built from a list of measured and predicted phases of these elements, in the same method. Most of those were relaxed by a learned potential and then loosely by DFT, which in a few left the potential's cell as it was.", "In our tests the cohesive energies of 22 transition metals missed by 0.4 eV per atom on average, and a compound carries its elements' errors in proportion.", "A label such as O1 counts that element's sites, in the structure's order.", "The formation energy is relative to double hcp La, ω-Ti (lower in r²SCAN than its usual form) and O₂ molecules.", "Its gap is called direct or indirect in the zone of the magnetic cell, which is twice as large as the crystal's primitive cell and folds its bands.", "r²SCAN can choose the wrong magnetic order, or give one to a crystal that really has none."], "caution": "Some of these results are doubtful; see the notes after them.", "structure": {"origin_choice": 2, "cell": {"a": 3.756, "b": 11.685, "c": 4.913}, "sites": [["La", "2a", 0.25, 0.25, 0.126], ["Ti", "4e", 0.25, 0.5918, 0.4059], ["O", "2b", 0.25, 0.75, 0.5516], ["O", "4e", 0.25, 0.0808, 0.4601], ["O", "4e", 0.25, 0.625, 0.0566]], "relaxed_in": "r²SCAN", "before_relaxation": {"source": "a calculated one from the Alexandria database", "space_group": "Pmmn", "origin_choice": 2, "cell": {"a": 3.74, "b": 11.869, "c": 5.022}, "sites": [["La", "2a", 0.25, 0.25, 0.1096], ["Ti", "4e", 0.25, 0.5924, 0.4273], ["O", "2b", 0.25, 0.75, 0.5802], ["O", "4e", 0.25, 0.0814, 0.4394], ["O", "4e", 0.25, 0.6289, 0.0856]]}}, "values": {"formation_energy_eV_per_atom": -3.435, "energy_above_hull_meV_per_atom": 62, "cohesive_energy_eV_per_atom": 6.87, "band_gap_eV": 0.06, "gap_is_direct": false, "least_direct_gap_eV": 0.07, "density_g_per_cm3": 4.85, "volume_Å3_per_atom": 13.48, "magnetic_order": "antiferromagnetic", "kind_of_order_is_decided_in_this_method": true, "net_moment_μB_per_formula_unit": 0.0, "dimensions_of_bonding": 3, "is_polar": false, "nearest_neighbours_Å": {"Ti–O": 1.76, "La–O": 2.46}, "neighbours": {"La": "8 O (2 at 2.46, 4 at 2.54 and 2 at 2.57 Å)", "Ti": "5 O (1 at 1.76 and 4 at 1.98 to 2.03 Å) [TiO₅ square pyramid]", "O1": "2 Ti at 1.98 Å (138° apart) and 2 La at 2.46 Å", "O2": "3 Ti (2 at 1.99 and 1 at 2.03 Å) and 1 La at 2.57 Å", "O3": "1 Ti at 1.76 Å and 2 La at 2.54 Å"}, "shortest_distances_of_other_pairs_Å": {"Ti–Ti": 3.0, "La–Ti": 3.5, "La–La": 3.76}, "lowest_mixture_of_other_formulas": [{"formula": "La2Ti2O7", "space_group": "P2_1", "share_of_atoms": 0.688, "formation_energy_eV_per_atom": -3.639, "structure_is_from": "the Materials Project"}, {"formula": "Ti2O3", "space_group": "R-3c", "share_of_atoms": 0.312, "formation_energy_eV_per_atom": -3.164, "structure_is_from": "the Materials Project"}], "energy_above_that_mixture_meV_per_atom": 56}, "notes_on_the_results": {"notes": ["Through its 8 O, La shares faces with 2 La, edges with 4 Ti, and corners with 6 Ti. Through its 5 O, Ti shares edges with 2 La and 2 Ti, and corners with 3 La and 3 Ti (Ti–O–Ti 138 to 141°).", "The crystal lies 62 meV per atom above another structure of this formula, one built by analogy with a form of LaMn₂O₅, in space group Pbam. That structure has a formation energy of −3.497 eV per atom and 12.6 Å³ per atom, and is listed with 32 atoms in its primitive cell. On its own mesh of k-points, that structure's gap is zero in r²SCAN (a full calculation may find another magnetic order, and a gap that differs by about 1 eV).", "The relaxed crystal is itself among the listed phases, one from Alexandria.", "In its magnetic order, a distortion strains the crystal by up to 0.2% and shifts atoms by up to 0.03 Å, which is averaged out in the structure that is given.", "In r²SCAN, a gap as narrow as this crystal's is often half the real one, or less."]}, "run_times": {"relaxation_and_ground_state": ["The learned potential PET-MAD, first guess at the structure, which DFT may not use (16 atoms): 15 s on 4 vCPUs (AMD EPYC).", "r²SCAN single point, 18 runs: from 9 s (16 atoms, 120 k-points, light settings) to 80 s (16 atoms, 378 k-points, spin-polarised) on 4 vCPUs, summing to 9.4 min.", "r²SCAN single point (16 atoms, 378 k-points, spin-polarised): 4 s on one H100 GPU.", "r²SCAN single point (32 atoms, 72 k-points, spin-polarised, light settings): 14 s on 16 vCPUs (AMD EPYC).", "r²SCAN relaxation, 2 runs (spin-polarised): 46 s (16 atoms, 192 k-points, 10 steps) and 2.1 min (32 atoms, 48 k-points, 8 steps) on 4 vCPUs.", "r²SCAN relaxation, 5 runs (spin-polarised): from 19 s (32 atoms, 48 k-points, 7 steps) to 3.7 min (16 atoms, 210 k-points, 8 steps) on 16 vCPUs (AMD EPYC), summing to 7.0 min.", "r²SCAN relaxation, 2 runs (32 atoms, spin-polarised): 4 s (256 k-points, 2 steps) and 5 s (108 k-points, 5 steps) on one H100 GPU.", "r²SCAN single point with band energies, 2 runs (32 atoms, 256 k-points, spin-polarised): 56 s (bands at 35 k-points) and 4.3 min (bands at 176 k-points) on 16 vCPUs (AMD EPYC).", "r²SCAN single point with band energies (32 atoms, 256 k-points, bands at 10 k-points, spin-polarised): 4 s on one H100 GPU.", "Together these used 4.2 vCPU-hours and 17 s of an H100."]}}